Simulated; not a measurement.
{"formula": "Sr3In9Ge2", "space_group": "Immm", "property": "optical response and colour of a metal", "method": {"name": "r²SCAN", "program": "dft", "known_error": "In our tests on 21 metals, its reflectance near 633 nm missed the measured one by 4 percentage points in the median, but by 19 to 28 in copper, TiN and AuAl₂, and in an earlier test by 38 in VN."}, "notes": ["The spectrum is that of independent particles, without local fields or spin–orbit coupling. The free electrons' damping isn't calculated, but taken as 0.1 eV. The transitions between bands are smeared by 0.1 eV, and their lifetimes, which would smooth peaks and dips, are left out.", "A reflectance is a flat surface's at normal incidence, and the colour is that of its mirror reflection in daylight. They and ε are means over polarisations. The film is free-standing and has that mean ε, and the sunlight is AM1.5G. The sphere is far smaller than the wavelength, and a value for a range is a mean over photon energy. The dip is the lowest clear local minimum from 390 to 750 nm, and its place is only rough.", "The lowest plasmon is taken as the first energy at which ε₁ rises through zero with an ε₂ under 2, or under 5 if that zero is sharp. The strongest peak of energy loss can lie far higher. Over 8 eV ε₁ often grazes zero, so the plasmon can be many eV wide, and another zero could have counted. Its energy hasn't been tested against measurement."], "structure": {"cell": {"a": 5.122, "b": 10.896, "c": 13.735}, "sites": [["Sr", "2a", 0, 0, 0], ["Sr", "4i", 0, 0, 0.3139], ["In", "2d", 0.5, 0, 0.5], ["In", "8l", 0, 0.2748, 0.1416], ["In", "8l", 0, 0.3681, 0.3461], ["Ge", "4h", 0, 0.1978, 0.5]], "relaxed_in": "r²SCAN", "starting_structure": "a calculated one from the Alexandria database"}, "values": {"unscreened_plasma_energy_of_free_electrons_eV": 3.88, "least_unscreened_plasma_energy_over_polarisations_eV": 3.25, "polarisation_of_plasmon_and_onset": "along a", "lowest_plasmon_eV": 11.31, "interband_onset_eV": null, "reflectance_percent": {"450 nm": 66, "550 nm": 63, "633 nm": 63, "650 nm": 63}, "permittivity_at_633_nm": {"ε1": -7.1, "ε2": 23}, "dip_in_reflectance": {"wavelength_nm": 610, "reflectance_percent": 62}, "interband_ε2": {"0.5 eV": 119, "0.75 eV": 68, "1 eV": 42, "1.25 eV": 37, "1.5 eV": 28, "2 eV": 23, "3 eV": 13, "5 eV": 3.6}, "plasmonic_quality_−ε1/ε2_at_633_nm": 0.31, "colour_CIELAB": {"L*": 83, "a*": 1, "b*": -3, "C*": 3}, "sunlight_absorbed_by_an_opaque_piece_percent": 32, "daylight_through_a_10_nm_film_percent": 18, "width_of_hyperbolic_range_eV": 0.0, "absorption_of_a_small_sphere_in_water_um2_per_um3": {"400 to 700 nm": 12, "700 to 1350 nm": 3.8}, "mean_interband_ε2_from_800_to_2500_nm": 54}, "ground_state": {"method": "r²SCAN", "program": "dft", "energy_above_hull_meV_per_atom": 72, "magnetic_order": "none"}, "notes_on_the_results": {"notes": ["The free electrons' plasma energy is 3.88 eV (4.7 along a, 3.2 along b and 3.6 along c). The plasmon is given for light polarised along a, where the crystal conducts best. With the transitions between bands, the lowest plasmon lies at 11.31 eV, where that polarisation's ε₁ rises through zero and ε₂, with the free electrons' part, is 0.23.", "For light polarised along a, the ε₂ of the transitions between bands is already over 1 at 0.3 eV, the lowest energy that is looked at, so no onset is given. A clear window, in which it stays under 1 just above the plasmon, is looked for only where the plasmon lies under 5 eV.", "At 633 nm, depending on the polarisation, it reflects 68% along a, 61% along b and 60% along c, a contrast of 8 points.", "The absorption of a small sphere of it in water has no strong, clear peak between 0.5 and 5 eV, but rises to 119 μm² per μm³ by 5 eV. The sphere's plasmon needs ε₁ near −3.5 and a small ε₂.", "From 0.85 eV to 1.41 eV, ε₁ is negative for one polarisation and positive for another. But to count as hyperbolic it has to be larger in size than ε₂ in both, and no such range is 0.05 eV wide. Within that stretch it comes nearest at 1.00 eV, where ε is −54 + 44i along a, 6.4 + 41i along b and −15 + 46i along c."]}, "run_times": {"this_property": ["r²SCAN single point with independent-particle optics (14 atoms, 160 k-points, 80-point k-mesh for the optics, 209 bands, k·p interpolation between the k-points): 3.1 min on 4 vCPUs (AMD EPYC)."]}}